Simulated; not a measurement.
{"formula": "CsK2BP2", "space_group": "C2/c", "property": "refractive index and optical absorption", "method": {"name": "r²SCAN+rVV10 by independent particles, moved to HSE06's gap, without excitons, local fields, phonons or spin–orbit coupling", "program": "dft", "known_error": "In our tests on 54 crystals with direct gaps over 1.2 eV, it missed the refractive index measured below the gap by 3% on average, while Abbe numbers were about a quarter too high, and absorption near the edge was often only half the measured."}, "notes": ["Local fields, which are strong in a molecule or a molecular ion, would lower the index most along its bonds, and can halve the birefringence.", "The onsets share the error of HSE06's gap. In our tests on 150 semiconductors to which it gave 1 to 4 eV, HSE06 missed the measured gap by 0.3 eV on average, and was up to about 1 eV too narrow in ionic ones.", "Coordinates of k are in the reciprocal axes of the conventional cell.", "The remaining notes are on the crystal's structure and ground state.", "The gap in r²SCAN+rVV10 is typically 20 to 30% too narrow, by our tests."], "caution": "Some of these results are doubtful; see the notes after them.", "structure": {"cell": {"a": 10.028, "b": 8.681, "c": 9.105, "beta": 109.54}, "sites": [["Cs", "4e", 0, 0.1622, 0.25], ["K", "8f", 0.205, 0.4547, 0.9843], ["B", "4e", 0, 0.7701, 0.25], ["P", "8f", 0.1339, 0.2313, 0.6632]], "relaxed_in": "r²SCAN+rVV10", "starting_structure": "a calculated one from the Open Quantum Materials Database"}, "values": {"refractive_index_at_long_wavelengths": 2.17, "electronic_permittivity": 4.7, "refractive_index_at_589_nm": 2.41, "refractive_index_at_589_nm_by_polarisation": {"at 42° from c": 2.05, "along b": 2.06, "at 22° from a": 3.0}, "birefringence_at_long_wavelengths": 0.603, "birefringence_at_589_nm": 0.942, "abbe_number": null, "onset_of_direct_absorption_at_1_per_μm_eV": 2.83, "onset_above_band_gap_eV": 0.44, "onset_of_direct_absorption_at_10_per_μm_eV": 2.9, "direct_absorption_at_589_nm_per_μm": 0, "efficiency_of_an_ideal_solar_cell_0.5_μm_thick_by_direct_absorption_percent": 5.5}, "ground_state": {"method": "r²SCAN+rVV10", "program": "dft", "energy_above_hull_meV_per_atom": 10, "magnetic_order": "none"}, "notes_on_the_results": {"notes": ["Every transition is moved up by 0.42 eV, which makes the least direct gap 2.83 eV, as in HSE06. The band gap in HSE06 is 2.39 eV, and without phonons nothing is absorbed between the two.", "The transition across r²SCAN+rVV10's least direct gap, at the zone-boundary point k = (1, 0, 0), is allowed: its Kane energy 2|p|²/m is 1.98 eV, as a mean over polarisations.", "Some polarisation reaches 1 per μm at 2.83 eV, and at 3.00 eV all of them do, a spread of 0.17 eV. The first polarisation lies at 19° from a and the last along b, 90° apart.", "Up to 10 eV, the mean ε₂, smoothed by 0.1 eV, has peaks of 7.5 at 3.5 eV and 4.4 at 7.3 eV.", "The mean index rises by 0.2967 from 656 to 486 nm, for an Abbe number of 4.8, which doesn't count, since with phonons the crystal would absorb some of that light across its indirect gap.", "Sunlight (AM1.5G) offers 7.6 mA/cm² above the band gap of 2.39 eV, of which a film 500 nm thick on a mirror, with no reflection at its front, absorbs 2.9 by direct transitions. With only the radiative loss of a perfect absorber with that gap, a film's efficiency would be 5.5%. With so indirect a gap a real film also absorbs with a phonon's help, as silicon does, and could be far more efficient."]}, "run_times": {"this_property": ["HSE06 single point with band energies (12 atoms, 30 k-points, bands at 8 k-points): 34 s on 16 vCPUs (Intel Xeon).", "r²SCAN+rVV10 single point with independent-particle optics (12 atoms, 48 k-points, 106 bands, k·p interpolation between the k-points): 46 s on 4 vCPUs (AMD EPYC).", "r²SCAN+rVV10 single point with independent-particle optics (12 atoms, 48 k-points, 1 k-point for the optics, 24 empty bands): 26 s on 4 vCPUs (AMD EPYC).", "Together these used 14 vCPU-minutes."]}}